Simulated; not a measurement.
{"formula": "Fe6Pd5Au", "space_group": "Immm", "property": "Bader charges", "method": {"name": "r²SCAN, with Bader's analysis of the density", "program": "our DFT code", "known_error": "In our tests on over 100 crystals, our DFT code's and VASP's mean charges of an element differed by 0.01 e in the median, and by about 0.3 e at most, in perchlorates, where our DFT code's match a calculation with all the electrons."}, "notes": ["Sites are numbered by element in the order of the structure's list, and are given only where an element's atoms differ by 0.05 e or more.", "A Bader charge is not an oxidation state: in a salt it's usually smaller, and in an alloy it also counts how the atoms share the space.", "Our own script averages the atoms' charges, and gives any maximum of the density on a bond between two like atoms of a non-metal or metalloid to those atoms.", "Electrons between the atoms, as in an electride, count as an atom's unless the density has a maximum there.", "The values leave out spin–orbit coupling.", "The remaining notes are on the crystal's structure and ground state.", "r²SCAN puts the magnetic metals Cr, Fe and Co too low in energy beside many of their compounds, so one that has been made can seem unstable, most of all where that element is among its competing phases.", "r²SCAN can give a metal moments that are too large, or that the real one lacks, and can choose the wrong order."], "structure": {"cell": {"a": 3.828, "b": 7.589, "c": 11.476}, "sites": [["Fe", "4g", 0, 0.2448, 0], ["Fe", "8l", 0, 0.2526, 0.3319], ["Pd", "2b", 0, 0.5, 0.5], ["Pd", "4i", 0, 0, 0.1673], ["Pd", "4j", 0.5, 0, 0.3329], ["Au", "2c", 0.5, 0.5, 0]], "relaxed_in": "r²SCAN", "starting_structure": "a calculated one from the Alexandria database"}, "values": {"mean_charges_e": {"Fe": 0.59, "Pd": -0.55, "Au": -0.78}, "charges_of_unlike_sites_e": {"Pd1": -0.58, "Pd2": -0.57, "Pd3": -0.51}, "mean_basin_volumes_Å3": {"Fe": 11.2, "Pd": 16.2, "Au": 18.5}}, "ground_state": {"method": "r²SCAN", "program": "our DFT code", "energy_above_hull_meV_per_atom": 29, "magnetic_order": "ferromagnetic"}, "run_times": {"this_property": ["Our DFT code, r²SCAN single point with Bader charges (12 atoms, 540 k-points, spin-polarised): 29 s on 16 vCPUs (AMD EPYC)."]}}